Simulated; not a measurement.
{"formula": "MgCu5", "space_group": "C2/m", "property": "electric field gradients and quadrupole couplings", "method": {"name": "r²SCAN", "program": "dft", "known_error": "In our tests on 74 crystals, 83 quadrupole couplings of various elements lay typically 10% from the measured ones, and within 25% four times in five, though small ones can be far off."}, "notes": ["The gradients are for atoms at rest. Vzz is the tensor's principal value of largest size. A coupling is the size of eQVzz/h, for the isotope's tabulated quadrupole moment Q (Stone, IAEA, INDC(NDS)-0833, 2021). A site's number counts its element's sites in the structure's order."], "caution": "Some of these results are doubtful; see the notes after them.", "values": {"sites": {"Mg": {"Vzz_1e21_V_per_m2": -0.19, "asymmetry": 0.58, "isotope": "25Mg", "quadrupole_coupling_size_MHz": 0.915, "highest_NQR_line_MHz": 0.259}, "Cu1": {"Vzz_1e21_V_per_m2": 3.14, "asymmetry": 0.2, "Vzz_axis": "along c (towards a neighbouring Mg)", "isotope": "63Cu", "quadrupole_coupling_size_MHz": 16.7, "highest_NQR_line_MHz": 8.4}, "Cu2": {"Vzz_1e21_V_per_m2": -1.16, "asymmetry": 0.12, "Vzz_axis": "at 89° to its shortest bond (to Cu)", "isotope": "63Cu", "quadrupole_coupling_size_MHz": 6.15, "highest_NQR_line_MHz": 3.08}, "Cu3": {"Vzz_1e21_V_per_m2": 1.22, "asymmetry": 0.73, "Vzz_axis": "along a", "isotope": "63Cu", "quadrupole_coupling_size_MHz": 6.49, "highest_NQR_line_MHz": 3.52}}}, "structure": {"cell": {"a": 8.223, "b": 3.679, "c": 5.199, "beta": 108.82}, "sites": [["Mg", "2a", 0, 0, 0], ["Cu", "2c", 0, 0, 0.5], ["Cu", "4i", 0.3258, 0, 0.6573], ["Cu", "4i", 0.3356, 0, 0.178]], "relaxed_in": "r²SCAN", "starting_structure": "a calculated one from the Alexandria database"}, "ground_state": {"method": "r²SCAN", "program": "dft", "energy_above_hull_meV_per_atom": 50, "magnetic_order": "none"}, "notes_on_the_results": {"notes": ["By Löwdin's projections, Cu1's d orbitals hold 9.82 electrons, and dxy + dx²−y² − (dxz + dyz)/2 − dz² is −0.01, with z along the axis of Vzz; Cu2's d orbitals hold 9.82 electrons, and dxy + dx²−y² − (dxz + dyz)/2 − dz² is +0.01, with z along the axis of Vzz; Cu3's d orbitals hold 9.82 electrons, and dxy + dx²−y² − (dxz + dyz)/2 − dz² is −0.01, with z along the axis of Vzz. These counts move charge from anions to cations, so they compare only between sites with like neighbours, and to about 0.03 electron. A positive imbalance makes Vzz more positive, but uneven p orbitals, which aren't counted, often outweigh it.", "At Mg, a coarser mesh of k-points may change the gradient by up to a quarter, or by 0.04 × 10²¹ V/m² where it is small."]}, "run_times": {"this_property": ["r²SCAN single point with electric field gradients, 2 runs (6 atoms): 16 s (2,304 k-points) and 37 s (5,808 k-points) on 16 vCPUs (AMD EPYC).", "r²SCAN single point (6 atoms, 1,280 k-points): 51 s on 4 vCPUs (AMD EPYC).", "Together these used 18 vCPU-minutes."]}}